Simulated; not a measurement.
{"formula": "BiBO3", "space_group": "Pna2_1", "property": "spontaneous polarisation and its reversal", "method": {"name": "r²SCAN, by the Berry phase along a path from a relaxed non-polar structure, at 0 K", "program": "The DFT code, with our own scripts for that structure, the path, the branch and the barrier", "known_error": "No measurement tests this route's polarisation, but those of 22 ferroelectric phases were typically 28% from the measured ones in our tests."}, "notes": ["The polarisation by this route is the change from the reference, a non-polar structure halfway to the reversed crystal, on the one branch that the Berry phase follows over 11 points of a path from there to the crystal, which are interpolated and not relaxed. It is the charge that this route carries, and one that moves other atoms, or turns whole molecules, can give another size or the opposite sign.", "The reference was relaxed with its symmetry held, and is given with its own axes, origin and order of sites.", "The ideal field comes from the path's steepest slope of the energy against the polarisation, with the whole crystal turning over at once. Real crystals switch at far lower fields, by moving the walls between domains, if they don't break down first.", "Of six far references that were found, DFT was given only the two that a learned potential, PET-OMat, chose after relaxing each itself. No value here is the potential's.", "References were sought only in the crystal's primitive cell. An antipolar order that needs a larger cell wasn't tried, and could lie far lower, even below the crystal.", "Where a cation has a lone pair, as Pb, Bi and Sn can, r²SCAN can greatly overstate the polar distortion, as it did in PbTiO₃ and Sn₂P₂S₆.", "The values leave out spin–orbit coupling.", "The remaining notes are on the crystal's structure and ground state.", "With spin–orbit coupling a gap in r²SCAN is usually too narrow, so it needn't be nearer the real one than the gap without."], "caution": "Some of these results are doubtful; see the notes after them.", "values": {"spontaneous_polarisation_μC_per_cm2": null, "switching_barrier_upper_bound_meV_per_atom": 1524, "polar_well_depth_upper_bound_meV_per_atom": null, "ideal_switching_field_upper_bound_MV_per_cm": 1339, "polarisation_by_this_route_μC_per_cm2": 53.2, "its_components_along_the_axes_μC_per_cm2": {"c": -53.2}, "quanta_between_branches_μC_per_cm2": {"c": 47.3}, "shifts_along_the_polarisation_Å": {"Bi": 0.05, "B": 0.62, "O1": -0.22, "O2": -0.38, "O3": 0.6}, "reference_band_gap_eV": 3.51, "reference_energy_above_the_crystal_meV_per_atom": 322, "reference_structure": {"space_group": "Pnma", "cell": {"a": 6.294, "b": 9.01, "c": 4.966}, "sites": [["Bi", "4c", 0.011, 0.25, 0.4484], ["B", "4a", 0, 0, 0], ["O", "4c", 0.343, 0.25, 0.4271], ["O", "8d", 0.0773, 0.0157, 0.2348]]}}, "structure": {"cell": {"a": 6.281, "b": 5.394, "c": 7.496}, "sites": [["Bi", "4a", 0.1557, 0.0612, 0], ["B", "4a", 0.1199, 0.5655, 0.1742], ["O", "4a", 0.0196, 0.414, 0.5362], ["O", "4a", 0.1507, 0.7607, 0.2919], ["O", "4a", 0.2529, 0.3624, 0.1916]], "relaxed_in": "r²SCAN", "starting_structure": "a calculated one from the Alexandria database"}, "ground_state": {"method": "r²SCAN", "program": "dft", "energy_above_hull_meV_per_atom": 45, "magnetic_order": "none"}, "notes_on_the_results": {"notes": ["The polarisation is given as this route's and not as the crystal's, since the route breaks covalent bonds of B and O, and so doesn't show that a field could reverse the crystal.", "The shifts of the crystal's sites run from the reference to the crystal, and are measured from the mean of the O atoms. The largest shift in any direction is 1.41 Å, of O.", "The path has a hump, 50% of the way from the crystal to the reference. It may be far smaller or absent on a better path, and another route could be easier. Without the hump, the barrier would be the reference's own height.", "The path has a gap at every point that was calculated.", "The reference lies so high that it says little of how firmly the crystal is polar, and no depth is given for the polar well.", "The search went on to far references, which take a large shear, or a shift of over 1.2 Å for some atom or 0.56 Å as a root mean square. Their paths' values are printed only for comparison, since a real crystal may well not switch by so long a route.", "A far one, in space group Pbam, lies 513 meV per atom above the crystal. Its unrelaxed path's barrier is 513 meV per atom, and it carries 53.2 μC/cm².", "A far one, in space group P2/c, lies 111 meV per atom above the crystal. Its unrelaxed path's barrier is 919 meV per atom, and it carries 5.9 μC/cm².", "The remaining notes are on the crystal's structure and ground state.", "Another structure of this formula, a measured one (COD 7209481) in space group P2_1/c, lies 45 meV per atom below the crystal.", "Without spin–orbit coupling, a wide gap in r²SCAN of an oxide of Bi is typically within about 10% of the measured edge of absorption."]}, "run_times": {"this_property": ["r²SCAN relaxation, 3 runs (20 atoms, 36 k-points): from 9 s (2 steps) to 79 s (21 steps) on 4 vCPUs, summing to 2.0 min.", "r²SCAN relaxation, 4 runs (20 atoms): from 7 s (180 k-points, 2 steps) to 24 s (36 k-points, 13 steps) on 16 vCPUs, summing to 50 s.", "r²SCAN single point, 2 runs: 9 s (10 atoms, 336 k-points) and 16 s (20 atoms, 120 k-points) on 4 vCPUs (AMD EPYC).", "r²SCAN single point (20 atoms, 150 k-points): 8 s on 16 vCPUs (AMD EPYC).", "r²SCAN single point with band energies, 2 runs (20 atoms, 36 k-points): 8 s (bands at 73 k-points) and 8 s (bands at 99 k-points) on 16 vCPUs (AMD EPYC).", "r²SCAN single point with band energies, 9 runs: from 5 s (10 atoms, 96 k-points, bands at 13 k-points) to 12 s (20 atoms, 36 k-points, bands at 23 k-points) on 4 vCPUs (AMD EPYC), summing to 69 s.", "r²SCAN single point with Berry-phase polarisation, 25 runs (20 atoms): from 13 s (80 k-points) to 46 s (168 k-points) on 4 vCPUs, summing to 11 min.", "r²SCAN single point with Berry-phase polarisation, 10 runs (20 atoms, 180 k-points): 10 to 27 s each on 16 vCPUs, summing to 2.6 min.", "The learned potential PET-OMat, screening of polarisation-switching paths (20 atoms, 6 paths): 39 s on 4 vCPUs (Intel Xeon).", "Together these used 2.0 vCPU-hours."]}}